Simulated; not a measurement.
{"fragment": "MoOCl3", "formula": "MoOCl3", "covered_by": "Al*, 16 in the cell, or 14.3 a nm²", "face": "Mo(110)", "about": "Part of a network of reactions for the thermal atomic layer deposition of Mo on itself. The slab was cut from the crystal at rev-vdW-DF2's lattice (a = 3.149 Å), and is 6.7 Å thick, with its lowest 50% of atoms held. In rev-vdW-DF2's tests of this slab with Cl, CO and an adatom, a finer k-mesh than the energies' moved an energy of adsorption by up to 0.03 eV (1.5%), a wider cell (where the site was the same) by 0.02 eV (0.8%), and more held layers by 0.02 eV (0.9%), where the percentages are of those energies' mean size. ", "method": "Plane-wave PAW DFT in our DFT code. rev-vdW-DF2 made the structures and vibrations, from starts that learned potentials proposed, and r²SCAN+rVV10, optB88-vdW and RPBE are single points on those structures. optB88-vdW is close kin to rev-vdW-DF2, so their agreement shows little. RPBE has no dispersion, so it binds large fragments too weakly, to the slab and to each other. A star marks what is adsorbed. Energies are electronic, with no zero-point energy unless they say so. PET-MAD ran with D3 dispersion. The slab is Mo64, with its lowest 32 atoms held, in a cell of 1.12 nm² by 25 Å, with a dipole correction. Its k-mesh is 2×2 shifted for structures and 3×3 for energies, which are extrapolated from a Gaussian smearing of 0.2 eV. Each energy had a search for lower electronic states. rev-vdW-DF2's also tested for a magnet, and the other methods have spin only where it found one. In a bond or a structure the slab's atoms are marked (s) and the layer's (l), and z is from the slab's highest atom under the layer alone. Atoms count as bonded within 1.22 times the sum of their covalent radii plus 0.1 Å, and hollows of different stacking aren't told apart. Wavenumbers are with the slab held still, so by the reduced mass the stretch of a bond to one of its atoms is too low, by up to about half where that atom is much the lighter. The layer is held still too, so the stretch of a heavy atom's bond to one of its light atoms can be several times too low. The layer serves as the surface. Its atoms stay near their places in the lowest arrangement found in which all touch the slab, and none of the slab's moves by over about 1.8 Å. Each energy is taken against that layer alone. Whatever the equation names is added to the whole layer. Whether such a layer would form, or last at a process's temperature, isn't tested here.", "the_layer_alone_in_rev-vdW-DF2": {"copies_by_their_bonds": {"Al to 3 Mo": 16}, "contacts_of_bonding_length_between_copies": {"Al–Al": 48}}, "known_errors": ["Against 9 binding energies of H, O and small molecules on Ru, Rh and Ir, derived from measurements, the mean absolute error was 0.33 eV (29% of the mean size) in rev-vdW-DF2, 0.49 (43%) in r²SCAN+rVV10, 0.33 (29%) in optB88-vdW and 0.29 (25%) in RPBE. In rev-vdW-DF2, all of them were too strong. RPBE's error is mostly that of NH₃ and two alkanes, which it binds too weakly or not at all. In rev-vdW-DF2, 7 differences between them of over 0.2 eV (0.61 on average) were 25% off, and 100% had the right sign. So rev-vdW-DF2 missed our pass mark (0.2 eV and 25%, with differences under 50% off and 85% right in sign). Trends between faces are barely tested. No measured case had a halogen, a precursor or a large ligand, or was on Mo or a compound.", "In all 26 whole reactions that were checked against tabulated enthalpies (of metal halides, carbonyls and RuO₄), all four methods put the way from the gaseous precursor to the film too far uphill, by a mean 1.6 to 1.9 eV a molecule (47% to 57% of the mean size). Their spread doesn't show this error, and how it's shared among the steps is unknown.", "That check is of clean faces. Among spectators only two values were checked, water's binding among O on Ru and CO's barrier to burning among O on Rh (with 0.44 of a layer, against the measured 0.5), and the mean absolute error was 0.18 eV (20% of the mean size) in rev-vdW-DF2, 0.33 (37%) in r²SCAN+rVV10, 0.18 (21%) in optB88-vdW and 0.27 (30%) in RPBE. These are too few for a pass.", "A lower arrangement may exist. A fragment that is no step's reactant has seldom had such a start.", "Of 161 random states and tops on covered faces, a search twice as long from another seed found one lower by over 0.1 eV for 29 (18%), by 1.12 eV at most, and only a higher one for 25. It found one for 1 of the 2 that had none.", "In 14 random cases with no spin in the narrower cells, VASP's r²SCAN+rVV10 gave the saddles' heights over their two ends within 0.008 eV of this program's on average (1.0% of their mean size), and 0.04 eV at worst."], "search": "The learned potential PET-MAD relaxed 112 starts, and then 96 changes to the lowest. The starts brought the free molecule down onto the layer, and as that could bond its centre to the surface, 72 more were docked. Another learned potential relaxed the lowest again, with more starts. DFT relaxed 5 of the proposed structures.", "reaction": "MoOCl3(g) → MoOCl3*", "its_energy_eV": {"covered": {"rev-vdW-DF2": -3.48, "r²SCAN+rVV10": -3.86, "optB88-vdW": -3.51, "RPBE": -1.98, "range": "1.88 eV, 59% of their mean size (0.38 eV without RPBE)", "signs": "agree"}, "clean": {"rev-vdW-DF2": -5.36, "r²SCAN+rVV10": -5.81, "optB88-vdW": -5.28, "RPBE": -3.18}}, "rise_from_the_clean_face_eV": {"rev-vdW-DF2": 1.88, "r²SCAN+rVV10": 1.95, "optB88-vdW": 1.76, "RPBE": 1.2, "range": "0.75 eV, 44% of their mean size (0.19 eV without RPBE)", "signs": "agree"}, "in_rev-vdW-DF2": {"bonded": "Mo to 4 Al; Cl to 1 Al (×2); O to 1 Al", "bonded_on_the_clean_face": "Mo to 4 Mo; Cl to 3 Mo; Cl to 2 Mo (×2); O to 3 Mo", "bonds_to_the_slab_Å": {"Mo1–Al(l)": [2.57, 2.78, 2.88, 3.14], "Cl3–Al(l)": [2.29], "Cl4–Al(l)": [2.33], "O5–Al(l)": [1.8]}, "own_bonds_Å": {"Mo1–Cl2": 2.29, "Mo1–Cl3": 2.51, "Mo1–Cl4": 2.49, "Mo1–O5": 1.85}, "bader_charge_e": -2.59, "bader_charges_e": {"Mo1": 0.62, "Cl2": -0.51, "Cl3": -0.74, "Cl4": -0.73, "O5": -1.24}, "work_function_eV": {"the_layer_alone": 4.59, "with_it": 5.05}, "structure_Å": "Mo1 0.00 0.00 4.23; Cl2 0.84 1.18 6.00; Cl3 1.97 -1.54 4.46; Cl4 -2.11 1.31 4.46; O5 -1.02 -1.51 3.92; Al(l) 1.17 1.13 2.24; Al(l) -1.58 1.07 2.21; Al(l) -0.96 -1.73 2.14; Al(l) 1.83 -1.51 2.17"}, "doubts": ["Some of these results are doubtful; see the notes after them."], "notes_on_the_results": {"doubts": ["On PET-MAD 49 of 112 starts of MoOCl3* broke up, so it may split as it lands. Its state is only the lowest that stayed whole.", "In rev-vdW-DF2 1 of 5 starts of MoOCl3* on the clean face didn't stay as they were. The lowest of those became MoOCl2* + Cl*, 0.23 eV below the given state, which may be short-lived.", "On PET-MAD 60 of 64 starts of MoOCl3* on the clean face broke up, so it may split as it lands. Its state is only the lowest that stayed whole."]}, "run_times": ["a search for a fragment's layers with the learned potential PET-MAD (82 atoms): 610 s on 16 vCPUs (AMD EPYC).", "anneals by molecular dynamics, and relaxations with a learned potential, and not DFT (80 atoms): 119 s on one shared H100.", "relaxations with a learned potential, and not DFT, 2 runs (80 to 85 atoms): 1 to 40 s each on one shared H100.", "rev-vdW-DF2 relaxation of a slab in our DFT code, 8 runs (80 to 85 atoms): 33 to 341 s each on 16 vCPUs (AMD EPYC, Intel Xeon).", "rev-vdW-DF2 single point on a slab in our DFT code, with a search for lower electronic states, 5 runs (80 to 85 atoms): 21 to 455 s each on 16 vCPUs (AMD EPYC).", "a search for a fragment's poses with the learned potential PET-MAD (85 atoms): 940 s on 16 vCPUs (AMD EPYC).", "r²SCAN+rVV10 single point on a slab in our DFT code, with a search for lower electronic states, 2 runs (80 to 85 atoms): 193 to 195 s each on 16 vCPUs (AMD EPYC).", "optB88-vdW single point on a slab in our DFT code, with a search for lower electronic states, 2 runs (80 to 85 atoms): 53 to 88 s each on 16 vCPUs (AMD EPYC).", "RPBE single point on a slab in our DFT code, with a search for lower electronic states, 2 runs (80 to 85 atoms): 50 to 77 s each on 16 vCPUs (AMD EPYC, Intel Xeon).", "rev-vdW-DF2 force constants of an adsorbate by finite differences in our DFT code (85 atoms): 1,564 s on 16 vCPUs (Intel Xeon)."]}